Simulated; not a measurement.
{"formula": "NpB4", "space_group": "P4/mbm", "property": "surface energy and work function", "of": {"face": "(1 0 0)", "termination": "NpB, with B at 0.66 Å beneath it as cut"}, "method": {"name": "r²SCAN on a slab", "program": "dft", "known_error": "In our r²SCAN tests on four faces of Fe and Ni, work functions were 0.25 to 1.0 eV too low, and Fe's mean surface energy matched measurement; other magnets' are untested."}, "notes": ["The slab was started in the crystal's magnetic order, and no other was tried at the face.", "Its f electrons can settle in other orbitals than the crystal's, which isn't checked directly. In our tests that moved a metal's surface energy by about 0.1 J/m², and made an oxide's far too high.", "The surface stress is rough: in our test on one face of a metal, it went from 0.8 to 1.9 N/m with the mesh and the thickness.", "The moments are sizes, for each element's outermost atoms, however deep those lie. Each is within a sphere whose radius is about 0.4 of its atom's shortest bond, so a change in that bond at the face changes the value by that alone.", "The cut breaks 55.3 Np–B (2.74 to 3.08 Å), 13.8 Np–Np (3.69 Å) and 6.9 B–B (1.72 Å) bonds per nm², for the two new faces together.", "The slab is bare and stoichiometric. A learned potential (PET-OMat) chose its cut and starting positions, from which r²SCAN relaxed it. A reconstruction may have been missed, and no other thickness was tried.", "The values leave out spin–orbit coupling.", "The remaining notes are on the crystal's structure and ground state.", "A partly filled 5f shell has several states in r²SCAN, and a calculation can end in one that is up to 0.1 eV per atom above the lowest, with another gap and another ranking of the magnetic orders. In our tests, r²SCAN's volumes for metals with moments on uranium, plutonium or americium ran from 6% too small to 15% too large.", "The ground state's moments on neptunium are the spins alone, without the orbital moments that spin–orbit coupling brings. The real moments on neptunium, and their order, may be quite different, and in many such metals they vanish.", "DFT can miss strong correlation in the 5f bands of neptunium, so the real states at the Fermi level may be quite different.", "r²SCAN can give a metal moments that are too large, or that the real one lacks, and can choose the wrong order."], "caution": "Some of these results are doubtful; see the notes after them.", "values": {"surface_energy_J_per_m2": 2.59, "work_function_eV": 3.47, "tensile_surface_stress_averaged_over_directions_N_per_m": 2.1, "outer_atoms_move_out_from_slab_middle_A": {"B": 0.01, "Np": -0.03}, "moment_within_spheres_of_topmost_atoms_μB": {"Np": 3.49}, "their_moment_within_spheres_in_the_crystal_μB": {"Np": 3.31}}, "structure": {"cell": {"a": 7.129, "c": 4.056}, "sites": [["Np", "4g", 0.1831, 0.6831, 0], ["B", "4e", 0, 0, 0.2021], ["B", "4h", 0.4127, 0.9127, 0.5], ["B", "8j", 0.0397, 0.1759, 0.5]], "relaxed_in": "r²SCAN", "starting_structure": "a calculated one from the Materials Project", "slab": {"atoms": 80, "thickness_A": 14.3, "surface_cell": {"a": 7.13, "b": 8.11, "gamma": 90.0}}}, "ground_state": {"method": "r²SCAN", "program": "dft", "energy_above_hull_meV_per_atom": 0, "magnetic_order": "antiferromagnetic"}, "notes_on_the_results": {"notes": ["The final run lies 0.06 J/m² above the end of the relaxation, so it may be in another state of its spins or orbitals, in which the atoms weren't relaxed.", "The final run leaves forces of up to 0.20 eV/Å, so the moves are rough."]}, "run_times": {"this_property": ["The learned potential PET-OMat, first guess at the structure, which DFT may not use (40 atoms): 11 s on 4 vCPUs (Intel Xeon).", "The learned potential PET-OMat, screening and relaxations of candidate slabs, 5 runs: from 9 s (at most 96 atoms) to 7.1 min (at most 200 atoms, 9 faces) on 16 vCPUs, summing to 12 min.", "r²SCAN relaxation in a fixed cell, with its SCF unconverged, 3 runs (120 atoms, 16 k-points, spin-polarised, cell with vacuum): 62 min to 3.2 h each on 16 vCPUs (AMD EPYC), summing to 5.9 h.", "r²SCAN relaxation in a fixed cell (120 atoms, 16 k-points, spin-polarised, cell with vacuum, 7 steps): 4.1 h on 32 vCPUs (AMD EPYC).", "r²SCAN relaxation in a fixed cell, 2 runs (spin-polarised, cell with vacuum): 49 min (80 atoms, 30 k-points, 7 steps) and 3.2 h (120 atoms, 20 k-points, 8 steps) on 16 vCPUs (AMD EPYC).", "r²SCAN single point, with its SCF unconverged, 2 runs (120 atoms, 36 k-points, spin-polarised, cell with vacuum): 63 min to 1.7 h each on 32 vCPUs (AMD EPYC).", "r²SCAN single point, with its SCF unconverged (80 atoms, 56 k-points, spin-polarised, cell with vacuum): 59 min on 16 vCPUs (AMD EPYC).", "r²SCAN single point, out of memory (120 atoms, 36 k-points, spin-polarised, cell with vacuum): 7 s on 32 vCPUs (AMD EPYC).", "r²SCAN relaxation in a fixed cell, out of memory (120 atoms, 16 k-points, spin-polarised, cell with vacuum): 4 s on 32 vCPUs (AMD EPYC).", "r²SCAN single point, 2 runs (spin-polarised, cell with vacuum): 39 min (80 atoms, 56 k-points) and 74 min (120 atoms, 42 k-points) on 32 vCPUs (AMD EPYC).", "r²SCAN single point, 2 runs (40 atoms, spin-polarised): 4.6 min (560 k-points) and 6.2 min (546 k-points) on 16 vCPUs (AMD EPYC).", "Together these used 459 vCPU-hours.", "These runs were for 4 cuts of its faces together."]}}